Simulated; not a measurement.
{"formula": "CoIrS4", "space_group": "P2_1/c", "property": "plasma frequency and Fermi velocity", "method": {"name": "r²SCAN", "program": "The DFT code and BoltzTraP2 26.3.1", "known_error": "In our tests on 28 metals, its plasma frequencies missed the measured ones by 13% in the median and were mostly too high, most of all in the magnets Fe and FeSn, at 1.7 and 2.6 times the measured."}, "notes": ["BoltzTraP2 interpolated the bands from 2355 irreducible k-points. The sums over the Fermi surface are at 300 K, without spin–orbit coupling. The plasma frequency is Drude's, unscreened. All electrons are taken to have one mean free path λ, which isn't calculated. Correlations that make electrons heavier are left out.", "These are the figures of the magnetic order that is given, and can change much with that order.", "The remaining notes are on the crystal's structure and ground state.", "Without a U, r²SCAN can turn an insulating sulfide or selenide with moments into a metal, as r²SCAN did GaV₄S₈ in our tests, though most such metals had no gap in HSE06 either.", "r²SCAN can give a metal moments that are too large, or that the real one lacks, and can choose the wrong order."], "structure": {"cell": {"a": 5.655, "b": 5.635, "c": 5.634, "beta": 89.89}, "sites": [["Co", "2a", 0, 0, 0], ["Ir", "2d", 0.5, 0, 0.5], ["S", "4e", 0.1072, 0.11, 0.389], ["S", "4e", 0.3836, 0.613, 0.3871]], "relaxed_in": "r²SCAN", "starting_structure": "a calculated one from the Alexandria database"}, "values": {"plasma_frequency_eV": 1.55, "rms_fermi_velocity_1e5_m_per_s": 3.68, "resistivity_times_mean_free_path_1e-16_ohm_m2": 80.3, "lowest_plasma_frequency_eV": 1.24, "highest_plasma_frequency_eV": 1.91, "resistivity_times_mean_free_path_along_best_axis_1e-16_ohm_m2": 55.1, "resistivity_times_mean_free_path_along_worst_axis_1e-16_ohm_m2": 116, "spin_polarisation_of_current_percent": 38}, "ground_state": {"method": "r²SCAN", "program": "dft", "energy_above_hull_meV_per_atom": 20, "magnetic_order": "ferromagnetic"}, "notes_on_the_results": {"notes": ["The plasma frequency is 1.91 eV at 11° from the normal to the ab plane, 1.42 along b and 1.24 at 11° from a, with a root mean square of 1.55.", "The resistivity times λ is 55.1 × 10⁻¹⁶ Ω m² at 11° from the normal to the ab plane, 94.6 along b and 116 at 11° from a, with a harmonic mean of 80.3.", "The mean plasma frequency is 1.29 eV for the majority spin and 0.86 eV for the minority spin, which add in squares. In these sums the two spins have 0.08 and 0.03 states per eV and atom, with root-mean-square velocities of 3.55 and 4.04 × 10⁵ m/s. With one relaxation time, the current's spin polarisation is 38%, in favour of the majority spin."]}, "run_times": {"this_property": ["r²SCAN single point with band energies, 11 runs (12 atoms, 560 k-points, spin-polarised): from 29 s (bands at 116 k-points) to 46 s (bands at 589 k-points) on 16 vCPUs (AMD EPYC), summing to 6.8 min.", "BoltzTraP2, band interpolation and Boltzmann transport, 4 runs (12 atoms, 6 bands): from 2 s (116 irreducible k-points) to 24 s (2,355 irreducible k-points) on 4 vCPUs (Intel Xeon), summing to 33 s.", "Together these used 1.9 vCPU-hours."]}}